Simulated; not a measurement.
{"formula": "Fe2Pd6Pt", "space_group": "P2_1/c", "property": "magnetic ground state among collinear orders", "method": {"name": "r²SCAN", "program": "dft", "known_error": "On metals of V to Ni other than oxides and halides in our tests, it told rightly whether a magnet has a net moment or is an antiferromagnet in 82 of 96, made strong magnets' net moments 14% too large on average, and gave moments to 13 of 22 that have no magnetic order. Its competing phases and elements may have used any of our builds. Put on one zero, their energies agreed within 0.13 meV per atom in nine of ten, but about one magnetic run in fifty ended in another state."}, "notes": ["The moments are spins alone, and a site's is that within a sphere whose radius is about 0.4 of its atom's shortest bond.", "A label such as Pd1 counts that element's sites, in the structure's order.", "The values with spin–orbit coupling rest on a further run, with no atom moved and the spins started along c. All the others leave it out.", "Moments that are too large can reverse the polarisation's sign, as they do in iron.", "r²SCAN puts the magnetic metals Cr, Fe and Co too low in energy beside many of their compounds, so one that has been made can seem unstable, most of all where that element is among its competing phases.", "In our tests r²SCAN made most magnetic metals' net moments too large, a few by over half. A weak moment can be several times too large, and even a large one may not be real."], "caution": "Some of these results are doubtful; see the notes after them.", "values": {"magnetic_order": "ferromagnetic", "kind_of_order_is_decided_in_this_method": true, "net_moment_μB_per_formula_unit": 8.88, "magnetisation_T": 0.78, "site_moments_μB": {"Fe": 3.48, "Pd1": 0.34, "Pd2": 0.23, "Pd3": 0.32, "Pt": 0.32}, "spin_polarisation_at_fermi_level_percent": -57, "with_spin_orbit": {"sizes_of_spin_moments_μB": {"Fe": 3.47, "Pd": 0.3, "Pt": 0.33}, "net_spin_moment_μB_per_formula_unit": 8.88}, "without_it_on_the_same_k_points": {"sizes_of_spin_moments_μB": {"Fe": 3.48, "Pd": 0.3, "Pt": 0.34}, "net_spin_moment_μB_per_formula_unit": 8.95}, "list_of_orders": [{"order": "parallel spins", "energy_meV_per_magnetic_atom": 0}, {"order": "spins opposed in none of the Fe–Fe pairs at 3.61 Å, none at 4.35 Å and all at 5.10 Å", "energy_meV_per_magnetic_atom": 50}, {"order": "spins opposed in half of the Fe–Fe pairs at 3.61 Å, none at 4.35 Å and none at 5.10 Å", "energy_meV_per_magnetic_atom": 73}, {"order": "spins opposed in 1/3 of the Fe–Fe pairs at 3.61 Å, half at 4.35 Å and none at 5.10 Å", "energy_meV_per_magnetic_atom": 78}, {"order": "spins opposed in all of the Fe–Fe pairs at 3.61 Å, none at 4.35 Å and none at 5.10 Å", "energy_meV_per_magnetic_atom": 107}]}, "structure": {"cell": {"a": 5.22, "b": 7.57, "c": 6.753, "beta": 97.47}, "sites": [["Fe", "4e", 0.1582, 0.1658, 0.6639], ["Pd", "4e", 0.1601, 0.6647, 0.1685], ["Pd", "4e", 0.3277, 0.5011, 0.8365], ["Pd", "4e", 0.4698, 0.1712, 0.9901], ["Pt", "2a", 0, 0, 0]], "relaxed_in": "r²SCAN", "starting_structure": "a calculated one from the Alexandria database"}, "ground_state": {"method": "r²SCAN", "program": "dft", "energy_above_hull_meV_per_atom": 67}, "notes_on_the_results": {"notes": ["By their coarse meshes of k-points, the list's energies can be several meV off.", "The polarisation is averaged over about 0.1 eV, and is negative since it favours the minority spin.", "This is the lowest state found from 16 collinear starts. The list's distances and energies, per Fe, are from rougher runs with fewer k-points, on the structure relaxed from parallel spins. With the two compared states relaxed and with the full k-points, the best other state lies 48 meV per Fe higher. The list leaves out further states, from +91 up."]}}